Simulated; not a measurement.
{"material": "HfSn on GaAs(001)", "family": "metallic compounds on III–V and II–VI semiconductors", "design": {"semiconductor": "GaAs", "face": "(001)", "contact": "HfSn"}, "name": "HfSn on GaAs(001)", "semiconductor": "GaAs", "semiconductor_face": "(001)", "contact": "HfSn", "contact_structure": "relaxed from COD 2310242", "contact_space_group": "P2_13", "spin": "none, so any magnetic order is left out", "terminating_element": null, "segregated_element": null, "method": "Periodic cells of alternating semiconductor and contact, each with two interfaces and its own orientation of the contact, which takes the strain. The learned potential PET-MAD chose each cell's endings and arrangement. Our DFT code then relaxed all but the semiconductor's middle in r²SCAN (PAW, 480 eV). A barrier joins r²SCAN's Fermi level to the bulk's HSE06 band edges through the electrostatic potential in that middle, with spin–orbit coupling in the valence edge. It and the interface energy are means of the cell's two interfaces. The interface energy is against the bulk semiconductor and the strained contact, whose strain energy is the learned potential's, at the chemical potentials given, which are in the middle of any range that is left free, and against the pure element for any added atoms. That with no reservoir has each cell at the potentials that favour it least, of those that the two crystals allow. A relaxation has settled once its forces are under 0.12 eV/Å and the next step promises under 0.03 eV, or once they are under 0.35 eV/Å and two steps have gained under 0.03 eV.", "check_against_measurements": {"summary": "This method failed its comparison with measurements on such contacts. Against 47 published barriers of cleanly laid contacts on III–V crystals, nearly all pure metals and two on an antimony-covered face, it was 0.30 eV off (root mean square), and 0.19 eV too low on average. The difference between two contacts on one crystal was 0.22 eV off, which is worse than the 0.17 eV of predicting none, though the difference between two semiconductors under one metal did beat that. These compounds, the ordered alloys and interface energies are unchecked. So these values are this method's, and aren't known to be a real contact's.", "properties": {}}, "notes": ["arsenic's chemical potential is against its layers as r²SCAN relaxed them, which lie much further apart than in grey arsenic", "every interface is clean and at 0 K; the search lets the outer 3 to 4 Å of each crystal mix, which for a reactive metal can take up most or all of the contact, as that may be only 11 Å thick", "the search is short and can miss the lowest arrangement, and the barriers have no image lowering or band bending", "the k-mesh is shifted to leave out the zone's centre, so states at a band's very edge aren't sampled; a negative barrier means that the Fermi level lies in the band, and its size is rough", "VASP supplied the band edges' small steps from the k-mesh to the true extrema, and the spin–orbit shift"], "caution": "Some of these results are doubtful; see the notes after them.", "electron_barrier_eV": 0.45, "hole_barrier_eV": 0.78, "hse06_band_gap_eV": 1.23, "interface_energy_J_per_m2": 0.26, "interface_energy_with_no_reservoir_J_per_m2": 0.63, "values_are": "means over the cells", "cells_without_a_result": 0, "barrier_standard_error_eV": 0.16, "barrier_standard_error_is": "from the difference between a cell's two interfaces", "chemical_potentials_against_the_elements_eV": {"Ga": -0.45, "As": -0.45, "Hf": -0.36, "Sn": -0.36}, "cells": [{"contact_face": "(100)", "contact_strains_percent": [0.5, 0.5], "area_angstrom2": 64.3, "formula": "As37Ga32Hf23Sn19", "electron_barrier_eV": 0.6, "hole_barrier_eV": 0.63, "interface_energy_J_per_m2": 0.18, "rough_electron_barriers_at_the_semiconductors_upper_and_lower_faces_from_the_field_in_its_middle_eV": [0.7, 0.49], "k_mesh": [4, 4, 1], "largest_force_eV_per_angstrom": 0.035, "relaxation_settled": true, "thickest_mixed_layer_angstrom": 1.6, "contact_atoms": 42, "contact_atoms_over_3.6_angstrom_from_the_semiconductors": 25, "structure_from_the_learned_potential": {"lattice_angstrom": [[8.019, 0.0, 0.0], [0.0, 8.019, 0.0], [2.923, -0.816, 38.986]], "species": ["Hf", "Sn", "Sn", "Hf", "Sn", "As", "Hf", "Hf", "As", "Hf", "Hf", "As", "As", "As", "Ga", "Ga", "Ga", "Ga", "As", "As", "As", "As", "Ga", "Ga", "Ga", "Ga", "As", "As", "As", "As", "Ga", "Ga", "Ga", "Ga", "As", "As", "As", "As", "Ga", "Ga", "Ga", "Ga", "As", "As", "As", "As", "Ga", "Ga", "Ga", "Ga", "As", "As", "As", "As", "Ga", "Ga", "Ga", "Ga", "As", "As", "As", "As", "Ga", "Ga", "Ga", "Ga", "As", "As", "As", "As", "Ga", "Ga", "Ga", "Hf", "As", "As", "Ga", "As", "As", "Hf", "Hf", "Sn", "Sn", "Hf", "Hf", "Sn", "Sn", "Hf", "Hf", "Sn", "Sn", "Sn", "Sn", "Hf", "Hf", "Hf", "Hf", "Sn", "Sn", "Sn", "Sn", "Hf", "Hf", "Hf", "Hf", "Sn", "Sn", "Sn", "Sn", "Hf", "Hf"], "cartesian_positions_angstrom": [[7.272, 3.07, -14.786], [4.657, 4.347, -14.777], [0.912, 6.697, -14.726], [3.753, 7.247, -14.525], [1.855, 1.718, -14.495], [5.844, 0.909, -13.711], [6.514, 6.212, -13.179], [1.988, 4.55, -12.924], [7.574, 3.958, -12.231], [0.051, 1.368, -12.164], [5.124, 3.07, -12.13], [4.115, 5.832, -11.847], [2.706, 2.082, -11.83], [0.171, 6.868, -11.241], [6.117, 6.099, -9.944], [6.504, 1.87, -9.952], [2.152, 6.065, -9.956], [1.283, 1.937, -9.7], [6.027, 3.984, -8.656], [1.976, 4.017, -8.571], [2.074, 8.008, -8.448], [5.987, 0.003, -8.455], [4.016, 3.998, -7.172], [8.011, 4.05, -7.114], [0.014, 7.948, -7.077], [4.024, 0.026, -7.011], [4.016, 5.987, -5.689], [4.017, 2.045, -5.67], [8.009, 5.994, -5.642], [8.018, 1.999, -5.715], [6.015, 2.005, -4.253], [6.015, 6.015, -4.253], [2.005, 2.005, -4.253], [2.005, 6.015, -4.253], [6.015, 4.01, -2.835], [6.015, 0.0, -2.835], [2.005, 4.01, -2.835], [2.005, 0.0, -2.835], [0.0, 0.0, -1.418], [0.0, 4.01, -1.418], [4.01, 0.0, -1.418], [4.01, 4.01, -1.418], [0.0, 2.005, 0.0], [0.0, 6.015, 0.0], [4.01, 2.005, 0.0], [4.01, 6.015, 0.0], [2.005, 6.015, 1.418], [2.005, 2.005, 1.418], [6.015, 6.015, 1.418], [6.015, 2.005, 1.418], [2.005, 0.0, 2.835], [2.005, 4.01, 2.835], [6.015, 0.0, 2.835], [6.015, 4.01, 2.835], [4.01, 4.01, 4.253], [4.01, 0.0, 4.253], [8.019, 4.01, 4.253], [8.019, 0.0, 4.253], [3.993, 6.016, 5.663], [4.0, 2.002, 5.676], [8.025, 5.999, 5.679], [8.047, 2.02, 5.678], [6.029, 2.007, 7.054], [5.998, 6.003, 7.065], [2.008, 6.012, 7.117], [2.014, 2.028, 7.146], [6.053, 8.011, 8.455], [5.786, 3.994, 8.484], [1.949, 0.0, 8.525], [2.187, 4.047, 8.609], [8.024, 4.016, 9.538], [4.026, 8.024, 9.773], [7.971, 7.962, 9.992], [5.737, 3.772, 11.144], [4.189, 6.018, 11.184], [0.007, 2.087, 11.231], [2.418, 4.296, 11.251], [7.947, 5.874, 11.374], [4.043, 1.819, 11.452], [1.978, 2.233, 13.117], [5.966, 6.253, 13.178], [3.054, 7.411, 13.371], [7.099, 3.393, 13.653], [1.21, 5.286, 13.988], [5.19, 1.262, 14.062], [4.02, 4.06, 14.209], [8.001, 0.048, 14.238], [4.269, 6.441, 15.902], [0.303, 2.398, 16.003], [3.039, 1.329, 15.992], [7.058, 5.387, 16.025], [2.224, 4.581, 16.834], [6.223, 0.546, 16.852], [5.151, 3.329, 16.985], [1.143, 7.335, 17.008], [2.261, 2.28, 18.677], [6.277, 6.288, 18.719], [7.512, 3.424, 18.744], [3.526, 7.432, 18.722], [0.353, 0.146, 19.72], [4.31, 4.15, 19.698], [1.408, 5.416, 19.726], [5.441, 1.415, 19.761], [0.274, 2.509, 21.407], [4.35, 6.472, 21.392], [7.113, 5.37, 21.6], [3.068, 1.229, 21.543], [2.358, 4.385, 22.223], [6.543, 0.401, 22.252], [5.167, 3.344, 22.66], [1.308, 7.282, 22.772]]}, "structure_relaxed_in_r2scan": {"lattice_angstrom": [[8.019, 0.0, 0.0], [0.0, 8.019, 0.0], [2.95, -0.706, 39.057]], "species": ["Hf", "Sn", "Sn", "Hf", "Sn", "As", "Hf", "Hf", "As", "Hf", "Hf", "As", "As", "As", "Ga", "Ga", "Ga", "Ga", "As", "As", "As", "As", "Ga", "Ga", "Ga", "Ga", "As", "As", "As", "As", "Ga", "Ga", "Ga", "Ga", "As", "As", "As", "As", "Ga", "Ga", "Ga", "Ga", "As", "As", "As", "As", "Ga", "Ga", "Ga", "Ga", "As", "As", "As", "As", "Ga", "Ga", "Ga", "Ga", "As", "As", "As", "As", "Ga", "Ga", "Ga", "Ga", "As", "As", "As", "As", "Ga", "Ga", "Ga", "Hf", "As", "As", "Ga", "As", "As", "Hf", "Hf", "Sn", "Sn", "Hf", "Hf", "Sn", "Sn", "Hf", "Hf", "Sn", "Sn", "Sn", "Sn", "Hf", "Hf", "Hf", "Hf", "Sn", "Sn", "Sn", "Sn", "Hf", "Hf", "Hf", "Hf", "Sn", "Sn", "Sn", "Sn", "Hf", "Hf"], "cartesian_positions_angstrom": [[7.321, 3.074, -14.777], [4.71, 4.327, -14.834], [0.916, 6.676, -14.779], [3.803, 7.187, -14.586], [1.919, 1.746, -14.41], [5.889, 0.907, -13.76], [6.523, 6.218, -13.201], [2.061, 4.576, -12.964], [7.634, 3.977, -12.205], [0.04, 1.367, -12.172], [5.155, 3.133, -12.176], [4.156, 5.91, -11.859], [2.752, 2.12, -11.787], [0.1, 6.891, -11.187], [6.057, 6.136, -9.94], [6.539, 1.908, -9.957], [2.099, 6.026, -10.002], [1.273, 1.963, -9.705], [6.012, 4.009, -8.656], [1.969, 4.021, -8.545], [2.07, 7.995, -8.484], [5.98, 0.047, -8.443], [4.013, 4.004, -7.166], [7.995, 4.057, -7.108], [0.021, 7.946, -7.095], [4.003, 0.031, -7.02], [4.014, 5.994, -5.687], [4.013, 2.048, -5.665], [8.009, 6.002, -5.638], [8.017, 1.997, -5.716], [6.015, 2.005, -4.253], [6.015, 6.015, -4.253], [2.005, 2.005, -4.253], [2.005, 6.015, -4.253], [6.015, 4.01, -2.835], [6.015, 0.0, -2.835], [2.005, 4.01, -2.835], [2.005, 0.0, -2.835], [0.0, 0.0, -1.418], [0.0, 4.01, -1.418], [4.01, 0.0, -1.418], [4.01, 4.01, -1.418], [0.0, 2.005, 0.0], [0.0, 6.015, 0.0], [4.01, 2.005, 0.0], [4.01, 6.015, 0.0], [2.005, 6.015, 1.418], [2.005, 2.005, 1.418], [6.015, 6.015, 1.418], [6.015, 2.005, 1.418], [2.005, 0.0, 2.835], [2.005, 4.01, 2.835], [6.015, 0.0, 2.835], [6.015, 4.01, 2.835], [4.01, 4.01, 4.253], [4.01, 0.0, 4.253], [8.019, 4.01, 4.253], [8.019, 0.0, 4.253], [3.994, 6.022, 5.656], [4.002, 2.001, 5.671], [8.031, 6.004, 5.678], [8.052, 2.019, 5.67], [6.034, 2.014, 7.053], [6.0, 6.01, 7.058], [2.014, 5.997, 7.122], [2.016, 2.035, 7.143], [6.034, 8.024, 8.453], [5.784, 4.007, 8.464], [1.942, 0.0, 8.509], [2.214, 4.036, 8.61], [8.024, 4.017, 9.472], [4.003, 8.03, 9.792], [7.96, 7.955, 9.985], [5.752, 3.764, 11.143], [4.204, 6.002, 11.178], [0.052, 2.12, 11.193], [2.416, 4.246, 11.313], [7.96, 5.847, 11.356], [4.092, 1.813, 11.483], [1.974, 2.178, 13.162], [6.013, 6.235, 13.199], [3.09, 7.354, 13.381], [7.091, 3.337, 13.63], [1.178, 5.255, 14.019], [5.156, 1.262, 14.126], [4.016, 4.036, 14.249], [8.018, 0.051, 14.232], [4.257, 6.417, 15.9], [0.285, 2.378, 15.994], [2.988, 1.28, 16.03], [7.012, 5.333, 16.015], [2.206, 4.546, 16.854], [6.213, 0.516, 16.871], [5.12, 3.269, 17.039], [1.097, 7.288, 17.047], [2.288, 2.254, 18.767], [6.277, 6.252, 18.726], [7.521, 3.386, 18.737], [3.535, 7.411, 18.679], [0.326, 0.134, 19.789], [4.351, 4.145, 19.765], [1.402, 5.428, 19.721], [5.438, 1.388, 19.79], [0.291, 2.542, 21.413], [4.35, 6.534, 21.396], [7.123, 5.438, 21.614], [3.11, 1.283, 21.643], [2.394, 4.436, 22.212], [6.522, 0.485, 22.328], [5.208, 3.404, 22.742], [1.307, 7.333, 22.796]]}}, {"contact_face": "(100)", "contact_strains_percent": [0.5, 0.5], "area_angstrom2": 64.3, "formula": "As31Ga32Hf26Sn21", "electron_barrier_eV": 0.29, "hole_barrier_eV": 0.93, "interface_energy_J_per_m2": 0.35, "rough_electron_barriers_at_the_semiconductors_upper_and_lower_faces_from_the_field_in_its_middle_eV": [0.6, -0.01], "depth_of_the_deepest_atom_whose_bonding_differs_from_the_bulks_angstrom": 4.3, "k_mesh": [4, 4, 1], "largest_force_eV_per_angstrom": 0.083, "relaxation_settled": true, "thickest_mixed_layer_angstrom": 2.7, "contact_atoms": 47, "contact_atoms_over_3.6_angstrom_from_the_semiconductors": 25, "structure_from_the_learned_potential": {"lattice_angstrom": [[8.019, 0.0, 0.0], [0.0, 8.019, 0.0], [0.936, -3.667, 38.01]], "species": ["Hf", "Hf", "Sn", "Sn", "Sn", "Sn", "Hf", "Hf", "Sn", "Ga", "Hf", "Hf", "Sn", "Ga", "Ga", "Ga", "Hf", "Hf", "As", "As", "As", "As", "Ga", "Ga", "Ga", "Ga", "As", "As", "As", "As", "Ga", "Ga", "Ga", "Ga", "As", "As", "As", "As", "Ga", "Ga", "Ga", "Ga", "As", "As", "As", "As", "Ga", "Ga", "Ga", "Ga", "As", "As", "As", "As", "Ga", "Ga", "Ga", "Ga", "As", "As", "As", "As", "Ga", "Ga", "Ga", "Ga", "As", "As", "As", "As", "Ga", "Ga", "Ga", "Ga", "Hf", "Hf", "As", "As", "Hf", "Hf", "Sn", "As", "Sn", "Sn", "Hf", "Hf", "Hf", "Hf", "Sn", "Sn", "Sn", "Sn", "Hf", "Hf", "Hf", "Hf", "Sn", "Sn", "Sn", "Sn", "Hf", "Hf", "Hf", "Hf", "Sn", "Sn", "Sn", "Sn", "Hf", "Hf"], "cartesian_positions_angstrom": [[2.277, 5.997, -14.402], [6.318, 1.968, -14.374], [5.227, 7.183, -14.293], [1.196, 3.184, -14.245], [4.287, 4.026, -13.686], [0.225, 7.91, -13.556], [3.119, 0.992, -13.325], [7.197, 4.981, -13.226], [3.35, 6.657, -11.692], [4.907, 2.257, -11.782], [2.371, 3.838, -11.426], [6.181, 7.844, -11.389], [7.56, 2.67, -11.418], [1.468, 0.857, -10.921], [5.515, 4.866, -11.0], [0.574, 6.257, -11.212], [3.957, 1.911, -9.352], [3.997, 5.973, -9.014], [2.073, 7.947, -8.593], [5.942, 7.946, -8.664], [2.107, 3.921, -8.673], [5.91, 3.844, -8.601], [8.02, 3.956, -7.215], [8.0, -0.021, -7.169], [4.013, 3.991, -7.027], [4.025, 0.104, -7.026], [4.002, 6.055, -5.678], [4.017, 2.048, -5.6], [8.02, 5.974, -5.753], [8.018, 1.984, -5.73], [6.015, 2.005, -4.253], [6.015, 6.015, -4.253], [2.005, 2.005, -4.253], [2.005, 6.015, -4.253], [6.015, 4.01, -2.835], [6.015, 0.0, -2.835], [2.005, 4.01, -2.835], [2.005, 0.0, -2.835], [0.0, 0.0, -1.418], [0.0, 4.01, -1.418], [4.01, 0.0, -1.418], [4.01, 4.01, -1.418], [0.0, 2.005, 0.0], [0.0, 6.015, 0.0], [4.01, 2.005, 0.0], [4.01, 6.015, 0.0], [2.005, 6.015, 1.418], [2.005, 2.005, 1.418], [6.015, 6.015, 1.418], [6.015, 2.005, 1.418], [2.005, 0.0, 2.835], [2.005, 4.01, 2.835], [6.015, 0.0, 2.835], [6.015, 4.01, 2.835], [4.01, 4.01, 4.253], [4.01, 0.0, 4.253], [8.019, 4.01, 4.253], [8.019, 0.0, 4.253], [4.04, 6.006, 5.658], [3.98, 2.009, 5.708], [7.988, 6.012, 5.691], [8.073, 2.005, 5.672], [6.056, 1.962, 7.002], [2.031, 5.967, 7.001], [5.987, 5.973, 7.156], [1.991, 2.02, 7.207], [5.939, 0.044, 8.503], [1.972, 7.886, 8.503], [5.981, 3.875, 8.523], [1.906, 4.124, 8.576], [8.039, 7.605, 9.977], [4.048, 3.653, 10.055], [3.69, 0.22, 10.23], [7.686, 4.264, 10.28], [6.122, 1.519, 10.788], [2.145, 5.612, 10.917], [0.686, 2.015, 10.985], [4.773, 6.057, 11.099], [3.105, 2.196, 12.256], [7.26, 6.335, 12.33], [5.926, 3.578, 12.759], [1.973, 7.629, 12.711], [1.357, 4.295, 13.476], [5.403, 0.376, 13.455], [0.092, 1.471, 13.596], [3.955, 5.678, 13.677], [7.002, 4.452, 15.267], [2.962, 0.372, 15.121], [0.106, 7.136, 15.3], [4.048, 3.126, 15.19], [4.872, 6.466, 16.358], [0.885, 2.393, 16.297], [2.152, 5.248, 16.383], [6.153, 1.297, 16.328], [7.298, 6.355, 18.035], [3.298, 2.377, 17.96], [2.144, 7.652, 18.058], [6.141, 3.624, 18.095], [1.376, 4.33, 19.085], [5.36, 0.352, 19.006], [0.1, 1.469, 19.17], [4.108, 5.493, 19.186], [7.02, 4.371, 20.826], [3.016, 0.356, 20.803], [0.182, 7.099, 20.897], [4.154, 3.096, 20.871], [4.934, 6.355, 21.87], [0.912, 2.341, 21.876], [2.203, 5.222, 21.933], [6.212, 1.226, 21.834]]}, "structure_relaxed_in_r2scan": {"lattice_angstrom": [[8.019, 0.0, 0.0], [0.0, 8.019, 0.0], [0.934, -3.636, 38.08]], "species": ["Hf", "Hf", "Sn", "Sn", "Sn", "Sn", "Hf", "Hf", "Sn", "Ga", "Hf", "Hf", "Sn", "Ga", "Ga", "Ga", "Hf", "Hf", "As", "As", "As", "As", "Ga", "Ga", "Ga", "Ga", "As", "As", "As", "As", "Ga", "Ga", "Ga", "Ga", "As", "As", "As", "As", "Ga", "Ga", "Ga", "Ga", "As", "As", "As", "As", "Ga", "Ga", "Ga", "Ga", "As", "As", "As", "As", "Ga", "Ga", "Ga", "Ga", "As", "As", "As", "As", "Ga", "Ga", "Ga", "Ga", "As", "As", "As", "As", "Ga", "Ga", "Ga", "Ga", "Hf", "Hf", "As", "As", "Hf", "Hf", "Sn", "As", "Sn", "Sn", "Hf", "Hf", "Hf", "Hf", "Sn", "Sn", "Sn", "Sn", "Hf", "Hf", "Hf", "Hf", "Sn", "Sn", "Sn", "Sn", "Hf", "Hf", "Hf", "Hf", "Sn", "Sn", "Sn", "Sn", "Hf", "Hf"], "cartesian_positions_angstrom": [[2.277, 5.999, -14.453], [6.308, 1.959, -14.42], [5.239, 7.151, -14.316], [1.203, 3.182, -14.321], [4.281, 4.027, -13.693], [0.235, 7.919, -13.574], [3.133, 0.994, -13.387], [7.223, 4.994, -13.21], [3.306, 6.668, -11.72], [4.911, 2.264, -11.797], [2.328, 3.859, -11.467], [6.169, 7.851, -11.414], [7.546, 2.651, -11.463], [1.487, 0.89, -10.972], [5.562, 4.921, -10.99], [0.566, 6.272, -11.168], [3.954, 1.89, -9.357], [3.947, 5.979, -9.061], [2.079, 7.966, -8.571], [5.917, 7.936, -8.659], [2.113, 3.916, -8.668], [5.89, 3.828, -8.599], [8.021, 3.964, -7.208], [7.986, -0.01, -7.158], [4.016, 3.988, -7.013], [4.036, 0.072, -6.984], [4.003, 6.042, -5.651], [4.017, 2.041, -5.594], [8.02, 5.983, -5.737], [8.017, 1.992, -5.71], [6.015, 2.005, -4.253], [6.015, 6.015, -4.253], [2.005, 2.005, -4.253], [2.005, 6.015, -4.253], [6.015, 4.01, -2.835], [6.015, 0.0, -2.835], [2.005, 4.01, -2.835], [2.005, 0.0, -2.835], [0.0, 0.0, -1.418], [0.0, 4.01, -1.418], [4.01, 0.0, -1.418], [4.01, 4.01, -1.418], [0.0, 2.005, 0.0], [0.0, 6.015, 0.0], [4.01, 2.005, 0.0], [4.01, 6.015, 0.0], [2.005, 6.015, 1.418], [2.005, 2.005, 1.418], [6.015, 6.015, 1.418], [6.015, 2.005, 1.418], [2.005, 0.0, 2.835], [2.005, 4.01, 2.835], [6.015, 0.0, 2.835], [6.015, 4.01, 2.835], [4.01, 4.01, 4.253], [4.01, 0.0, 4.253], [8.019, 4.01, 4.253], [8.019, 0.0, 4.253], [4.044, 6.012, 5.638], [3.985, 2.015, 5.687], [7.981, 6.02, 5.669], [8.077, 2.011, 5.654], [6.061, 1.979, 7.006], [2.027, 5.979, 6.986], [5.984, 6.002, 7.16], [1.995, 2.047, 7.2], [5.943, 0.061, 8.492], [1.997, 7.926, 8.456], [5.997, 3.92, 8.497], [1.918, 4.14, 8.559], [8.064, 7.581, 9.912], [4.063, 3.619, 10.015], [3.624, 0.217, 10.293], [7.711, 4.269, 10.272], [6.167, 1.37, 10.874], [2.193, 5.557, 10.961], [0.691, 1.988, 11.025], [4.789, 6.05, 11.112], [3.125, 2.216, 12.248], [7.263, 6.318, 12.305], [5.898, 3.537, 12.779], [1.947, 7.573, 12.722], [1.318, 4.27, 13.496], [5.375, 0.353, 13.53], [0.084, 1.456, 13.658], [3.945, 5.633, 13.689], [7.007, 4.392, 15.286], [2.932, 0.336, 15.134], [0.068, 7.095, 15.309], [4.032, 3.093, 15.209], [4.886, 6.412, 16.354], [0.889, 2.35, 16.359], [2.134, 5.232, 16.39], [6.152, 1.274, 16.349], [7.292, 6.368, 18.058], [3.295, 2.381, 18.002], [2.146, 7.642, 18.063], [6.15, 3.619, 18.112], [1.38, 4.368, 19.109], [5.386, 0.387, 19.063], [0.134, 1.496, 19.219], [4.137, 5.523, 19.205], [7.024, 4.376, 20.852], [3.025, 0.375, 20.808], [0.168, 7.123, 20.929], [4.167, 3.121, 20.898], [4.919, 6.35, 21.912], [0.889, 2.32, 21.942], [2.183, 5.219, 21.963], [6.193, 1.222, 21.89]]}}], "notes_on_the_results": {"notes": ["in cell 1 the two interfaces together are rich in the semiconductor's anions, as the search could choose among a face's endings and add atoms; a real contact with fewer to draw on could have another barrier", "at electron barriers under 0.23 eV the Fermi level is inside r²SCAN's own conduction band, whose electrons may hold the barrier up", "in all of its cells the two crystals have mixed, so the interface isn't abrupt: the barrier there is that of the mixed layer found, and not of the contact's own crystal and face, and the interface energy includes the heat of that reaction, as far as this thin cell and short search let it go", "the search could add or remove atoms at the chemical potentials given, as if from a reservoir, and the interface energy includes what that gained; had the two crystals been their only source, with pure elements left over, the same cells would give 0.63 J/m², or less if those elements reacted in turn", "the calculated gap is 0.2 to 0.4 eV narrower than the measured one"]}, "run_times": ["structure search with the learned potential PET-MAD, 2 runs (110 to 111 atoms): 399 to 642 s each on 16 vCPUs (AMD EPYC, Intel Xeon).", "r²SCAN relaxation in our DFT code, 2 runs (110 to 111 atoms): 145 to 151 s each on 16 vCPUs (AMD EPYC, Intel Xeon).", "r²SCAN single point in our DFT code (111 atoms): 1,985 s on 16 vCPUs (AMD EPYC).", "r²SCAN single point in our DFT code (110 atoms): 328 s on 16 vCPUs (Intel Xeon)."]}